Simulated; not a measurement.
{"formula": "RbCa2Cl5", "space_group": "Immm", "property": "Bader charges", "method": {"name": "r²SCAN+rVV10, with Bader's analysis of the density", "program": "our DFT code", "known_error": "In our tests on over 100 crystals, our DFT code's and VASP's mean charges of an element differed by 0.01 e in the median, and by about 0.3 e at most, in perchlorates, where our DFT code's match a calculation with all the electrons."}, "notes": ["A Bader charge is not an oxidation state: in a salt it's usually smaller, and in an alloy it also counts how the atoms share the space.", "Our own script averages the atoms' charges, and gives any maximum of the density on a bond between two like atoms of a non-metal or metalloid to those atoms.", "The remaining notes are on the crystal's structure and ground state.", "The gap of a halide in r²SCAN+rVV10 is typically 25 to 35% too narrow, by our tests."], "structure": {"cell": {"a": 4.18, "b": 6.97, "c": 14.549}, "sites": [["Rb", "2a", 0, 0, 0], ["Ca", "4j", 0.5, 0, 0.3156], ["Cl", "2d", 0.5, 0, 0.5], ["Cl", "8l", 0, 0.2612, 0.3436]], "relaxed_in": "r²SCAN+rVV10", "starting_structure": "a calculated one from the Alexandria database"}, "values": {"mean_charges_e": {"Rb": 0.88, "Ca": 1.6, "Cl": -0.82}, "mean_basin_volumes_Å3": {"Rb": 28.3, "Ca": 13.1, "Cl": 31.5}}, "ground_state": {"method": "r²SCAN+rVV10", "program": "our DFT code", "energy_above_hull_meV_per_atom": 20, "magnetic_order": "none"}, "run_times": {"this_property": ["Our DFT code, r²SCAN+rVV10 single point with Bader charges (8 atoms, 192 k-points): 23 s on 4 vCPUs (Intel Xeon)."]}}